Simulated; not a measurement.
{"formula": "Ca10Bi3Sb3", "space_group": "P-62m", "property": "Bader charges", "method": {"name": "r²SCAN+rVV10, with Bader's analysis of an all-electron density by linearised augmented plane waves (LAPW), on the structure that was relaxed by PAW", "program": "The DFT code, after a first analysis in the DFT code", "known_error": "LAPW is used since a first analysis by PAW showed a very flat density between the atoms. There a small change of the density can create, remove or multiply the electrons outside the atoms, and the DFT code warns that even a small error or strain can change an atom's charge by over 1 e. We give no figure for LAPW's own error, and these values are for one functional, one volume and one k-mesh, and for its default basis. A larger basis can still change or remove a faint maximum."}, "notes": ["Sites are numbered by element in the order of the structure's list, and are given only where an element's atoms differ by 0.05 e or more.", "A Bader charge is not an oxidation state: in a salt it's usually smaller, and in an alloy it also counts how the atoms share the space.", "Our own script averages the atoms' charges, and gives any maximum of the density on a bond between two like atoms of a non-metal or metalloid to those atoms.", "Electrons between the atoms, as in an electride, count as an atom's unless the density has a maximum there.", "The values leave out spin–orbit coupling."], "caution": "The crystal's structure or ground state is in some doubt; see the notes after the results.", "structure": {"cell": {"a": 9.084, "c": 6.997}, "sites": [["Ca", "3f", 0.2505, 0, 0], ["Ca", "3g", 0.7488, 0, 0.5], ["Ca", "4h", "1/3", "2/3", 0.2528], ["Bi", "3f", 0.6104, 0, 0], ["Sb", "3g", 0.3887, 0, 0.5]], "relaxed_in": "r²SCAN+rVV10", "starting_structure": "a calculated one from the Alexandria database"}, "values": {"mean_charges_e": {"Ca": 1.32, "Bi": -2.11, "Sb": -2.15}, "charges_of_unlike_sites_e": {"Ca1": 1.29, "Ca2": 1.3, "Ca3": 1.36}, "mean_basin_volumes_Å3": {"Ca": 16.9, "Bi": 54.1, "Sb": 52.9}, "electrons_outside_the_atoms_per_formula_unit": 0.42}, "ground_state": {"method": "r²SCAN+rVV10", "program": "dft", "energy_above_hull_meV_per_atom": 12, "magnetic_order": "ferromagnetic", "kind_of_order_is_decided_in_this_method": false}, "notes_on_the_results": {"notes": ["The density has maxima away from the nuclei, whose 0.42 electrons per formula unit belong to no atom.", "Those maxima are faint: on the way to a nearby nucleus the density falls by at most 0.28%. The charges of a formula unit's atoms add up to the electrons outside the atoms, and so depend on them too.", "No other run in this record confirms LAPW's figures.", "The LAPW run was spin-polarised, and its cell of 16 atoms ended with an absolute magnetisation of 1.94 μB, for the first analysis's 1.94. Its warning lost_moment compares with the moments that it began with.", "The basins leave out 2% of the cell, where the density is under 0.001 electrons per bohr³ or belongs to no atom.", "The remaining notes are on the crystal's structure and ground state.", "The magnetic order is undecided, since a rougher run with opposed spins, which are slight within the atomic spheres, ended near or below parallel spins and wasn't followed up. DFT often gives a metal weak moments that the real one lacks, so this one's may not be real.", "The ground state's bands, in r²SCAN+rVV10, touch or overlap only slightly, and that functional can close a real gap."]}, "run_times": {"this_property": ["r²SCAN+rVV10 single point with Bader charges (16 atoms, 252 k-points, spin-polarised): 90 s on 16 vCPUs (AMD EPYC).", "r²SCAN+rVV10 all-electron LAPW single point with Bader charges (16 atoms, 252 k-points, spin-polarised): 8.5 min on 4 vCPUs (Intel Xeon).", "Together these used 58 vCPU-minutes."]}}